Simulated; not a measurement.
{"formula": "Sr2IF3", "space_group": "C2/m", "property": "relaxed structure and formation energy", "method": {"name": "r²SCAN", "program": "dft", "known_error": "On oxides and halides in our tests, it missed measured formation enthalpies by 0.07 eV per atom and volumes by 1% on average. Its competing phases and elements may have used any of our builds. Put on one zero, their energies agreed within 0.13 meV per atom in nine of ten, but about one magnetic run in fifty ended in another state."}, "notes": ["A learned potential took the relaxation's first steps, and DFT finished it. No distortion of lower symmetry was looked for, except any that an order of spins or orbitals brings, so the crystal may be unstable against one.", "The values with spin–orbit coupling rest on a further run, with no atom moved. All the others leave it out.", "The hull is built from a list of measured and predicted phases of these elements, in the same method. Most of those were relaxed by a learned potential and then loosely by DFT, which in a few left the potential's cell as it was.", "A label such as Sr1 counts that element's sites, in the structure's order.", "The formation energy is relative to fcc Sr (ferromagnetic in r²SCAN, unlike the real metal; the moments lower that metal by about 8 meV per Sr atom), solid I₂ and F₂ molecules.", "Our list of phases has no other structure of this formula, so none was compared.", "The gap of a halide in r²SCAN is typically 25 to 35% too narrow, by our tests.", "With spin–orbit coupling a gap in r²SCAN is usually too narrow, so it needn't be nearer the real one than the gap without."], "structure": {"cell": {"a": 14.877, "b": 4.155, "c": 9.273, "beta": 112.56}, "sites": [["Sr", "4i", 0.0135, 0, 0.2301], ["Sr", "4i", 0.3325, 0, 0.3971], ["I", "4i", 0.3556, 0, 0.928], ["F", "4i", 0.1151, 0, 0.6813], ["F", "4i", 0.1767, 0, 0.4346], ["F", "4i", 0.4763, 0, 0.6387]], "relaxed_in": "r²SCAN", "before_relaxation": {"source": "a calculated one from the Alexandria database", "space_group": "C2/m", "cell": {"a": 14.89, "b": 4.177, "c": 9.517, "beta": 111.57}, "sites": [["Sr", "4i", 0.0124, 0, 0.2257], ["Sr", "4i", 0.336, 0, 0.4041], ["I", "4i", 0.3577, 0, 0.9311], ["F", "4i", 0.118, 0, 0.6838], ["F", "4i", 0.1753, 0, 0.4291], ["F", "4i", 0.4779, 0, 0.6408]]}}, "values": {"formation_energy_eV_per_atom": -3.636, "energy_above_hull_meV_per_atom": 57, "cohesive_energy_eV_per_atom": 4.88, "band_gap_eV": 4.77, "gap_is_direct": false, "least_direct_gap_eV": 4.87, "density_g_per_cm3": 4.51, "volume_Å3_per_atom": 22.06, "magnetic_order": "none", "formation_energy_with_spin_orbit_eV_per_atom": -3.631, "band_gap_with_spin_orbit_eV": 4.59, "least_direct_gap_with_spin_orbit_eV": 4.59, "dimensions_of_bonding": 3, "is_polar": false, "nearest_neighbours_Å": {"Sr–F": 2.35, "I–F": 3.43}, "neighbours": {"Sr1": "4 F (1 at 2.35, 2 at 2.38 and 1 at 2.44 Å) and 4 I (2 at 3.53 and 2 at 3.55 Å) [SrF₄I₄ square antiprism]", "Sr2": "7 F (6 at 2.43 to 2.63 and 1 at 2.99 Å) and 2 I at 3.84 Å [1 more I at 4.49 Å]", "I": "1 F at 3.43 Å and 6 Sr (2 at 3.53, 2 at 3.55 and 2 at 3.84 Å)", "F1": "3 Sr (1 at 2.35 and 2 at 2.43 Å)", "F2": "4 Sr (1 at 2.44, 1 at 2.47 and 2 at 2.63 Å)", "F3": "4 Sr (2 at 2.38, 1 at 2.43 and 1 at 2.99 Å)"}, "shortest_distances_of_other_pairs_Å": {"Sr–Sr": 3.93}, "lowest_mixture_of_other_formulas": [{"formula": "SrF2", "space_group": "Fm-3m", "share_of_atoms": 0.5, "formation_energy_eV_per_atom": -4.24, "structure_is_from": "the Materials Project"}, {"formula": "SrIF", "space_group": "P4/nmm", "share_of_atoms": 0.5, "formation_energy_eV_per_atom": -3.145, "structure_is_from": "the Materials Project"}], "energy_above_that_mixture_meV_per_atom": 57}, "notes_on_the_results": {"notes": ["Through its 4 I and 4 F, Sr1 shares faces with 4 Sr, edges with 7 Sr, and corners with 4 Sr. Through its 2 I and 7 F, Sr2 shares faces with 3 Sr, edges with 8 Sr, and corners with 4 Sr.", "No moments survive from a start with parallel spins.", "The band gap is indirect, from the zone-boundary point k = (1, 0, 0) to Γ. The least direct gap lies at Γ. Here k is in the reciprocal axes of the conventional cell."]}, "run_times": {"relaxation_and_ground_state": ["The learned potential PET-MAD, first guess at the structure, which DFT may not use (12 atoms): 12 s on 4 vCPUs (AMD EPYC).", "r²SCAN single point, 3 runs (12 atoms): from 6 s (30 k-points) to 10 s (144 k-points) on 4 vCPUs (AMD EPYC), summing to 24 s.", "r²SCAN relaxation (12 atoms, 36 k-points, 5 steps): 8 s on 4 vCPUs (AMD EPYC).", "r²SCAN single point with band energies (12 atoms, 36 k-points, bands at 85 k-points): 5 s on 16 vCPUs (AMD EPYC).", "r²SCAN single point with band energies (12 atoms, 36 k-points, bands at 10 k-points): 5 s on 4 vCPUs (AMD EPYC).", "r²SCAN+SOC single point with band energies, 2 runs (12 atoms, 30 k-points): 6 s (bands at 11 k-points) and 10 s (with a search for the band edges over many further k-points) on 16 vCPUs (AMD EPYC).", "Together these used 8.9 vCPU-minutes."]}}